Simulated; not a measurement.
{"formula": "W3Mo", "space_group": "Immm", "property": "surface energy and work function", "of": {"face": "(0 1 1)", "terminations": ["Mo, with W at 1.00 Å beneath it as cut", "W, with W at 1.00 Å and W at 2.00 Å beneath it as cut"]}, "method": {"name": "r²SCAN on a slab", "program": "dft", "known_error": "In our r²SCAN tests, work functions were 0.2 eV too low on average and up to 0.7 (37 faces of 16 crystals), and five elements' mean surface energies within 21% of measurement; compounds' are untested."}, "notes": ["The surface stress is rough: in our test on one face of a metal, it went from 0.8 to 1.9 N/m with the mesh and the thickness.", "The cut breaks 37.9 W–Mo (2.74 to 3.17 Å) and 25.3 W–W (2.74 to 3.16 Å) bonds per nm², for the two new faces together.", "The slab's two sides differ, so its energy and stress are their means, and any pair of numbers is in the order of the terminations.", "The slab is bare and stoichiometric. A learned potential (PET-OMat) chose its cut and starting positions, from which r²SCAN relaxed it, with its middle held. A reconstruction may have been missed, and no other thickness was tried.", "The values leave out spin–orbit coupling."], "values": {"mean_surface_energy_J_per_m2": 3.83, "work_function_eV": [3.81, 4.08], "mean_tensile_surface_stress_averaged_over_directions_N_per_m": 3.5, "outer_atoms_move_out_from_slab_middle_A": [{"Mo": -0.19}, {"W": -0.19}]}, "structure": {"cell": {"a": 3.164, "b": 4.476, "c": 8.95}, "sites": [["W", "2a", 0, 0, 0], ["W", "4j", 0.5, 0, 0.2501], ["Mo", "2c", 0.5, 0.5, 0]], "relaxed_in": "r²SCAN", "starting_structure": "a calculated one from the Alexandria database", "slab": {"atoms": 16, "thickness_A": 16.0, "surface_cell": {"a": 3.16, "b": 5.25, "gamma": 72.5}}}, "ground_state": {"method": "r²SCAN", "program": "dft", "energy_above_hull_meV_per_atom": 2, "magnetic_order": "none"}, "notes_on_the_results": {"notes": ["Another cut of this face gives 3.83 J/m²."]}, "run_times": {"this_property": ["The learned potential PET-OMat, first guess at the structure, which DFT may not use (4 atoms): 10 s on 4 vCPUs (Intel Xeon).", "The learned potential PET-OMat, screening and relaxations of candidate slabs, 4 runs (at most 112 atoms): from 25 s (1 face) to 84 s (13 faces) on 16 vCPUs (AMD EPYC), summing to 2.7 min.", "r²SCAN relaxation in a fixed cell, 6 runs (cell with vacuum): from 16 s (12 atoms, 108 k-points, 4 steps) to 70 s (16 atoms, 84 k-points, 5 steps) on 16 vCPUs, summing to 4.1 min.", "r²SCAN single point, 8 runs: from 10 s (12 atoms, 234 k-points, cell with vacuum) to 1.7 min (40 atoms, 77 k-points, cell with vacuum) on 16 vCPUs, summing to 7.4 min.", "r²SCAN single point, 3 runs (4 atoms): from 32 s (3,718 k-points) to 87 s (3,510 k-points) on 4 vCPUs (Intel Xeon), summing to 2.8 min.", "Together these used 4.0 vCPU-hours.", "These runs were for 6 cuts of its faces together."]}}